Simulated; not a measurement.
{"formula": "Ni3CuBe2", "space_group": "P4/mmm", "property": "optical response and colour of a metal", "method": {"name": "r²SCAN", "program": "our DFT code", "known_error": "In our tests on 21 metals, its reflectance near 633 nm missed the measured one by 4 percentage points in the median, but by 19 to 28 in copper, TiN and AuAl₂, and in an earlier test by 38 in VN."}, "notes": ["The spectrum is that of independent particles, without local fields or spin–orbit coupling. The free electrons' damping isn't calculated, but taken as 0.1 eV. The transitions between bands are smeared by 0.1 eV, and their lifetimes, which would smooth peaks and dips, are left out.", "A reflectance is a flat surface's at normal incidence, and the colour is that of its mirror reflection in daylight. They and ε are means over polarisations. The film is free-standing and has that mean ε, and the sunlight is AM1.5G. The sphere is far smaller than the wavelength, and a value for a range is a mean over photon energy.", "The lowest plasmon is taken as the first energy at which ε₁ rises through zero with an ε₂ under 2, or under 5 if that zero is sharp. The strongest peak of energy loss can lie far higher. Over 8 eV ε₁ often grazes zero, so the plasmon can be many eV wide, and another zero could have counted. Its energy hasn't been tested against measurement."], "values": {"unscreened_plasma_energy_of_free_electrons_eV": 5.57, "polarisation_of_plasmon_and_onset": "none, as they are those of the mean ε", "lowest_plasmon_eV": 16.48, "interband_onset_eV": null, "reflectance_percent": {"450 nm": 57, "550 nm": 63, "633 nm": 65, "650 nm": 65}, "permittivity_at_633_nm": {"ε1": -10, "ε2": 20}, "interband_ε2": {"0.5 eV": 43, "0.75 eV": 46, "1 eV": 36, "1.25 eV": 33, "1.5 eV": 32, "2 eV": 19, "3 eV": 9.7, "5 eV": 6.2}, "plasmonic_quality_−ε1/ε2_at_633_nm": 0.5, "colour_CIELAB": {"L*": 83, "a*": 0, "b*": 5, "C*": 5}, "sunlight_absorbed_by_an_opaque_piece_percent": 34, "daylight_through_a_10_nm_film_percent": 25, "width_of_hyperbolic_range_eV": 0.0, "absorption_of_a_small_sphere_in_water_um2_per_um3": {"400 to 700 nm": 19, "700 to 1350 nm": 4.3}, "mean_interband_ε2_from_800_to_2500_nm": 38}, "structure": {"cell": {"a": 2.567, "c": 8.555}, "sites": [["Ni", "1a", 0, 0, 0], ["Ni", "2g", 0, 0, 0.3026], ["Cu", "1d", 0.5, 0.5, 0.5], ["Be", "2h", 0.5, 0.5, 0.1548]], "relaxed_in": "r²SCAN", "starting_structure": "a calculated one from the Alexandria database"}, "ground_state": {"method": "r²SCAN", "program": "our DFT code", "energy_above_hull_meV_per_atom": 10, "magnetic_order": "none"}, "repeats": [{"of": "a metal's optical spectrum", "report": ["Where the record gives no value, any figure that this repeat has for it isn't a value either.", "Optical spectrum by independent particles, in VASP with r²SCAN, on the structure that r²SCAN relaxed in our DFT code, without local fields or spin–orbit coupling. It takes from our DFT code what the highest bands add to ε₁. The free electrons' damping isn't calculated, but taken as 0.1 eV. VASP smears the transitions by 0.2 eV, against 0.1 in our DFT code, so more of the lowest ones' absorption can show at 0.5 eV.", "The free electrons' plasma energy is 5.55 eV (5.6 across c and 5.5 along c). The mean ε₁ first rises through zero at 4.45 eV, but with an ε₂ of 4.8 that is too damped to count as a plasmon. With such a loss a zero counts only if its width is under a fifth of its energy, and this one's width is 2.01 eV. The lowest zero that is sharp, or has little loss, is the plasmon at 16.51 eV.", "The transitions between bands give a mean ε₂ of 43 at 0.5 eV, 36 at 1 eV, 19 at 2 eV, 9.7 at 3 eV and 6.5 at 5 eV. Up to 8 eV, it has a peak of 11 at 5.4 eV. It is already over 1 at 0.3 eV, the lowest energy that is looked at, so no onset is given. A clear window, in which it stays under 1 just above the plasmon, is looked for only where the plasmon lies under 5 eV.", "At 633 nm (1.96 eV) the mean ε is −10 + 20i, so that −ε₁/ε₂ is 0.52, and a flat surface reflects 65%, as a mean over polarisations. By axis it reflects 68% across c and 59% along c, a contrast of 9 points.", "It reflects 57% at 450 nm, 62% at 550 nm and 65% at 650 nm. In daylight that is a lightness L* of 83, with a* = 1 (red is positive and green negative) and b* = 5 (yellow is positive and blue negative), for a chroma of 5.", "An opaque piece absorbs 34% of sunlight (AM1.5G), and a free film 10 nm thick, with its ε averaged over directions, would pass 25% of daylight.", "A sphere of it in water, far smaller than the wavelength, has a cross-section for absorption, in μm² for each μm³, of 19 from 400 to 700 nm and 4.4 from 700 to 1350 nm, as means over photon energy. Between 0.5 and 5 eV its most prominent peak is at 4.25 eV, where it is 68 and ε is −0.86 + 4.9i for the polarisation that absorbs most. The sphere's plasmon needs ε₁ near −3.5 and a small ε₂.", "From 800 to 2500 nm the transitions between bands give a mean ε₂ of 37. Within that range their ε₂ is 43 at 0.5 eV, 43 at 0.75 eV, 36 at 1 eV, 33 at 1.25 eV and 31 at 1.5 eV.", "From 5.32 eV to 5.43 eV, ε₁ is negative for one polarisation and positive for another. But to count as hyperbolic it has to be larger in size than ε₂ in both, and no such range is 0.05 eV wide. Within that stretch it comes nearest at 5.37 eV, where ε is 1.2 + 10i across c and −1.3 + 12i along c.", "These values are from the mean of the spectra on several k-meshes, whose plasma energies are 5.5, 5.6 and 5.6 eV."]}], "notes_on_the_results": {"notes": ["The mean ε₁ first rises through zero at 4.47 eV, but with an ε₂ of 4.8 that is too damped to count as a plasmon. With such a loss a zero counts only if its width is under a fifth of its energy, and this one's width is 2.00 eV. The lowest zero that is sharp, or has little loss, is the plasmon at 16.48 eV.", "Up to 8 eV, the mean ε₂ of the transitions between bands has local peaks of 47 at 0.7 eV and 12 at 5.4 eV. It is already over 1 at 0.3 eV, the lowest energy that is looked at, so no onset is given. A clear window, in which it stays under 1 just above the plasmon, is looked for only where the plasmon lies under 5 eV.", "At 633 nm, depending on the polarisation, it reflects 68% across c and 59% along c, a contrast of 9 points.", "Between 0.5 and 5 eV, a small sphere of it in water absorbs with its most prominent peak at 4.28 eV, where its cross-section for each volume is 69 μm² per μm³ and ε is −0.78 + 4.8i. The sphere's plasmon needs ε₁ near −3.5 and a small ε₂.", "From 5.32 eV to 5.42 eV, ε₁ is negative for one polarisation and positive for another. But to count as hyperbolic it has to be larger in size than ε₂ in both, and no such range is 0.05 eV wide. Within that stretch it comes nearest at 5.37 eV, where ε is 1.9 + 11i across c and −2.3 + 13i along c."]}, "run_times": {"this_property": ["Our DFT code, r²SCAN single point with independent-particle optics (6 atoms, 1,014 k-points, 507-point k-mesh for the optics, 76 bands, k·p interpolation between the k-points): 69 s on 4 vCPUs (Intel Xeon)."]}}